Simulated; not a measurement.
{"formula": "IrO2", "space_group": "P4_2/mnm", "property": "the formation energy and the cohesive energy", "method": {"name": "the RPA on formation and cohesion, starting from the crystal as relaxed in r²SCAN", "program": "VASP 6.6.1", "as_run": ["VASP calculated the energy by the RPA, with exact exchange, on r²SCAN's orbitals, for the structure that r²SCAN relaxed, and moved no atom."], "by_quantity": ["formation energy, cohesive energy: RPA"], "in_general": "Exact exchange plus correlation in the random-phase approximation (RPA), on r²SCAN's orbitals, for the relaxed crystal, its elements and most free atoms, without vibrations. It takes metals and magnets. In our tests it missed 41 measured formation enthalpies by 0.05 eV per atom on average, and r²SCAN by 0.07. Twelve light insulators' cohesive energies were 0.1 to 0.4 eV per atom below the measurements in Goldzak et al. (2022). VASP gives the exchange and correlation energies. In a second check, our DFT code repeats them for the crystal and most elements, but no free atom. Our own scripts combine and extrapolate runs with several cutoffs, k-meshes, boxes and frozen cores.", "caveats": ["In our tests the RPA bound most nonmagnetic oxides and fluorides too weakly, usually by under 0.1 eV per atom, and at worst by about 0.2.", "The error is judged from the changes with the k-mesh and from tests against a second program. The cohesive energy's error also has an allowance for the free atoms, which is largest, and partly a guess, for an open d shell. Both errors leave out the RPA's own error.", "The RPA's orbitals, r²SCAN's and not PBEsol's, were chosen here partly because they matched measured energies and volumes slightly better, in tests that may have included this crystal."]}, "notes": ["VASP calculated the energy by the RPA, with exact exchange, on r²SCAN's orbitals, for the structure that r²SCAN relaxed, and moved no atom.", "The error is judged from the changes with the k-mesh and from tests against a second program. The cohesive energy's error also has an allowance for the free atoms, which is largest, and partly a guess, for an open d shell. Both errors leave out the RPA's own error. Between two forms of one formula the elements cancel, which usually leaves an error of 0.01 to 0.025 eV per atom. The calculations went as far as 80 k-points for IrO₂, with reduced cutoffs on the finest mesh."], "structure": {"cell": {"a": 4.487, "c": 3.162}, "sites": [["Ir", "2a", 0, 0, 0], ["O", "4f", 0.3087, 0.3087, 0]], "relaxed_in": "r²SCAN", "starting_structure": "a measured one from the Crystallography Open Database"}, "values": {"formation_energy_by_the_RPA_in_eV_per_atom": -0.8, "cohesive_energy_by_the_RPA_in_eV_per_atom": 4.85}, "notes_on_the_results": {"notes": ["Formation energy by the RPA: −0.80 ± 0.03 eV per atom, from fcc Ir (space group Fm-3m) and O₂ molecules, whose energies were found beforehand. Solid Ir is as r²SCAN+rVV10 relaxed it.", "r²SCAN itself gives a formation energy of −0.949 eV per atom. In our tests the RPA bound most nonmagnetic oxides and fluorides too weakly, usually by under 0.1 eV per atom, and at worst by about 0.2.", "Cohesive energy by the RPA: 4.85 ± 0.10 eV per atom, from free atoms, without zero-point motion. For comparison, it gives 7.2 ± 0.3 for fcc Ir and 2.46 for O₂ molecules, in eV per atom.", "r²SCAN itself gives a cohesive energy of 5.22 eV per atom. On the same structure as the RPA, exact exchange alone gives 1.0 eV per atom. All of these leave out spin–orbit coupling, which lowers a free atom of Ir, whose shell is open. That alone would make a measured cohesive energy lower, by up to about 0.24 eV per atom."], "on_the_method": {"uncertainty_of_the_calculation": {"formation energy": "0.03 eV per atom", "cohesive energy": "0.1 eV per atom"}}}, "run_times": {"this_calculation": ["Choice of k-meshes: 1 s on 4 vCPUs (AMD EPYC).", "VASP, r²SCAN ground state (6 atoms, 18×18×18 k-mesh): 8.1 min on 16 vCPUs (AMD EPYC).", "VASP, RPA@r²SCAN total energy with its ground state (6 atoms, 12 k-points, 540 eV cutoff, all bands, 360 eV response cutoff): 12 min on 16 vCPUs (Intel Xeon).", "VASP, RPA@r²SCAN total energy at reduced cutoffs with its ground state, 2 runs (6 atoms, 400 eV cutoff, bands to 220 eV, 150 eV response cutoff): 49 s (12 k-points) and 3.7 min (36 k-points) on 16 vCPUs (AMD EPYC).", "VASP, RPA@r²SCAN total energy at reduced cutoffs with its ground state (6 atoms, 80 k-points, 400 eV cutoff, bands to 220 eV, 150 eV response cutoff): 7.2 min on 32 vCPUs (AMD EPYC).", "Together these used 10 vCPU-hours."]}}